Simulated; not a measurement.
{"material": "amorphous Ta₀.₉La₀.₁O₂.₄ on monolayer MoS₂", "family": "amorphous insulators on monolayer channels", "design": {"channel": "MoS2", "host": "Ta", "guest": "La", "share": 0.1, "nitrogen": 0}, "what": "one periodic stack of amorphous Ta₀.₉La₀.₁O₂.₄ and monolayer MoS₂, with two interfaces", "formula": "La3Mo12Ta27H8O76S24", "method": "A stack is periodic, with one perfect trigonal prismatic sheet of 12 formula units between the two faces of a film of the insulator. The film was melted and quenched alone by the learned potential PET-MAD, with every mass set to 25 u, and four hydrogens on each face, which extra anions balance (two H₂O in an oxide). Restraints kept it within 21 Å, the anions apart, and each hydrogen on an anion near its face. That potential, with D3's dispersion, laid the sheet on the film and set the stack's height. Then r²SCAN+rVV10 relaxed its atoms for up to about eight steps at Γ, and r²SCAN at one other k-point lined up the sheet and the film's middle by the potentials at their atoms. The insulator's edges are medians over 6 cells of the glass alone, which PET-MAD quenched and r²SCAN relaxed. They are from PBE0 with 1/ε∞ of exact exchange, in one snapshot of PET-MAD's zero-point and 300 K vibrations. The sheet is cut from the 2H crystal, as r²SCAN+rVV10 relaxes that. Its edges are the free sheet's in HSE06, each moved as spin–orbit coupling moves r²SCAN's. The code is our DFT code, but for the crystal, the spin–orbit shifts and the glass's ε∞, which are VASP's.", "check_against_measurements": {"summary": "This method failed its check, against 20 barriers for holes by photoemission on MoS₂ and WS₂ of one or more layers. A change of insulator was 1.31 eV off (root mean square), where 0.5 was allowed and predicting no change gives 1.28. The values were 1.0 eV off, and the worst, one each of TiO₂ and ZnO, 2.5 eV. Three changes of channel on silica were 0.95 eV off, against 0.57. Six conduction edges by internal photoemission were from 0.4 eV too low to 1.4 eV too high. These figures are from before hydrogen was tethered to the anions in the melt. The channel's gap, which the barrier for electrons subtracts, is unchecked, as are the density, the permittivity and the bonds.", "properties": {}}, "caveats": ["The barriers rest on the dipoles of the film's faces, which the potential and the assumed amount of hydrogen set, and the standard errors leave that out. The potential feels no long-range field, and nothing keeps a film unpolarised. So a stack's barriers are for the film's middle, between faces whose own can differ by 2 eV. An insulator that is grown on a sheet may meet it quite differently, and its screening of the sheet's gap isn't included.", "A stack has a gap if r²SCAN gives it over 0.3 eV at its one k-point. The others are averaged in, and the mean is unsound if they are the majority.", "By our own rule, a cell is partly crystallised if its cations' strongest Bragg peak is over half a perfect crystal's. Glassy ones have 0.15 to 0.4 of it, and some lie between.", "The hybrid's gaps of these glasses can miss those of real films by about 2 eV either way. Silica's is 9.9 eV against a measured 8.9 (Afanas'ev and Stesmans, 2000).", "The quick quench leaves defects in some films, such as molecules of water, or silicon with under four anions."], "this_stack": {"electron_barrier_ev": 1.502, "hole_barrier_ev": 1.982, "r2scan_gap_at_one_k_point_ev": 2.127}, "mean_of_all_stacks": {"electron_barrier_ev": 1.237, "hole_barrier_ev": 2.247, "percent_with_a_gap": 100.0}, "partly_crystallised": false, "strongest_bragg_peak_of_the_cations": 0.234, "closest_pair_across_without_hydrogen": {"atoms": "S–O", "angstrom": 2.95}, "hydrogens_on_no_anion": 0, "oxygens_with_two_or_more_hydrogens": 1, "quench_ps": 13.8, "structure_from_learned_potential": {"lattice_angstrom": [[11.0, 0.0, 0.0], [-5.5, 9.526, 0.0], [0.0, 0.0, 25.78]], "sites_fractional": [["Mo", 0.1649, 0.6564, 0.0525], ["S", 0.8288, 0.3198, 0.996], ["S", 0.8313, 0.3227, 0.114], ["Mo", 0.3321, 0.9897, 0.0525], ["S", 0.9972, 0.6545, 0.9923], ["S", 0.9992, 0.6578, 0.1131], ["Mo", 0.1647, 0.1558, 0.0521], ["S", 0.8316, 0.8231, 0.9916], ["S", 0.8306, 0.8221, 0.1122], ["Mo", 0.3317, 0.4897, 0.0522], ["S", 0.997, 0.1563, 0.9926], ["S", 0.9966, 0.1542, 0.112], ["Mo", 0.4984, 0.8228, 0.0525], ["S", 0.1635, 0.4888, 0.9924], ["S", 0.1662, 0.4907, 0.113], ["Mo", 0.4986, 0.3222, 0.0527], ["S", 0.1652, 0.9892, 0.9919], ["S", 0.1645, 0.9897, 0.1125], ["Mo", 0.6645, 0.656, 0.0519], ["S", 0.3321, 0.3228, 0.9921], ["S", 0.3319, 0.3234, 0.1123], ["Mo", 0.8293, 0.988, 0.0523], ["S", 0.4977, 0.6563, 0.9918], ["S", 0.4984, 0.6561, 0.1124], ["Mo", 0.662, 0.153, 0.0543], ["S", 0.3317, 0.8228, 0.9921], ["S", 0.3321, 0.8232, 0.1127], ["Mo", 0.8315, 0.4902, 0.0536], ["S", 0.4994, 0.156, 0.9928], ["S", 0.4964, 0.1558, 0.1138], ["Mo", 0.9979, 0.8224, 0.0521], ["S", 0.6657, 0.4886, 0.9923], ["S", 0.6646, 0.4911, 0.1127], ["Mo", 0.9985, 0.3227, 0.0535], ["S", 0.6637, 0.99, 0.9927], ["S", 0.6636, 0.9869, 0.1135], ["Ta", 0.3528, 0.1855, 0.5881], ["O", 0.1575, 0.2005, 0.7568], ["Ta", 0.9122, 0.1994, 0.53], ["O", 0.5522, 0.36, 0.221], ["O", 0.0062, 0.4016, 0.5396], ["O", 0.2867, 0.93, 0.6777], ["O", 0.2064, 0.5846, 0.8105], ["Ta", 0.3231, 0.6543, 0.741], ["O", 0.9861, 0.8766, 0.6762], ["O", 0.0595, 0.2542, 0.4707], ["O", 0.9716, 0.8715, 0.569], ["O", 0.4396, 0.5624, 0.278], ["O", 0.0294, 0.6784, 0.6339], ["O", 0.514, 0.1192, 0.2667], ["O", 0.551, 0.2061, 0.3578], ["O", 0.4438, 0.8759, 0.4932], ["O", 0.6313, 0.0845, 0.6745], ["O", 0.7757, 0.8842, 0.6278], ["O", 0.5231, 0.8824, 0.5914], ["O", 0.8193, 0.2187, 0.4626], ["O", 0.5644, 0.2156, 0.4801], ["O", 0.9703, 0.1914, 0.3225], ["Ta", 0.5802, 0.8493, 0.5212], ["O", 0.2036, 0.7862, 0.4238], ["O", 0.0603, 0.815, 0.7648], ["Ta", 0.667, 0.419, 0.6347], ["O", 0.3003, 0.4924, 0.7159], ["O", 0.7683, 0.3641, 0.6753], ["O", 0.5222, 0.6584, 0.5413], ["Ta", 0.3677, 0.5299, 0.5824], ["O", 0.1474, 0.3062, 0.3876], ["O", 0.2737, 0.4263, 0.5232], ["O", 0.9786, 0.2589, 0.8237], ["Ta", 0.6808, 0.2394, 0.4191], ["O", 0.7117, 0.7573, 0.3517], ["O", 0.6093, 0.9814, 0.7916], ["Ta", 0.1223, 0.7193, 0.8101], ["O", 0.4724, 0.6935, 0.7901], ["Ta", 0.675, 0.7107, 0.6639], ["O", 0.2473, 0.6035, 0.596], ["O", 0.2817, 0.1338, 0.5231], ["O", 0.4499, 0.4088, 0.4649], ["O", 0.6158, 0.5065, 0.6886], ["Ta", 0.6658, 0.8804, 0.3861], ["O", 0.27, 0.5714, 0.4397], ["O", 0.8426, 0.2956, 0.3731], ["O", 0.9373, 0.1221, 0.6807], ["O", 0.1631, 0.5621, 0.339], ["O", 0.0644, 0.6854, 0.536], ["Ta", 0.4761, 0.0572, 0.8031], ["O", 0.6112, 0.4657, 0.3218], ["Ta", 0.9486, 0.2171, 0.4017], ["O", 0.4959, 0.2491, 0.65], ["O", 0.4186, 0.1482, 0.7598], ["O", 0.154, 0.6615, 0.723], ["Ta", 0.8322, 0.2283, 0.6652], ["O", 0.3909, 0.4637, 0.3801], ["O", 0.8363, 0.477, 0.5827], ["Ta", 0.1056, 0.7997, 0.694], ["O", 0.7174, 0.4271, 0.4284], ["Ta", 0.524, 0.0225, 0.3264], ["Ta", 0.8951, 0.6748, 0.5586], ["O", 0.6284, 0.8067, 0.453], ["Ta", 0.5053, 0.2852, 0.2896], ["O", 0.0099, 0.401, 0.6475], ["Ta", 0.6597, 0.8454, 0.795], ["O", 0.0145, 0.1413, 0.5717], ["O", 0.8799, 0.392, 0.8863], ["Ta", 0.9811, 0.0019, 0.6247], ["O", 0.666, 0.2344, 0.8138], ["Ta", 0.8618, 0.3454, 0.8154], ["O", 0.4983, 0.6425, 0.6408], ["Ta", 0.6046, 0.4083, 0.4891], ["La", 0.3654, 0.3065, 0.7126], ["La", 0.2028, 0.3809, 0.3013], ["O", 0.3504, 0.3679, 0.6149], ["O", 0.3261, 0.2414, 0.2959], ["Ta", 0.2693, 0.407, 0.4483], ["Ta", 0.0471, 0.5273, 0.5944], ["O", 0.1918, 0.1047, 0.6324], ["O", 0.1212, 0.775, 0.8737], ["O", 0.5573, 0.3628, 0.5634], ["O", 0.408, 0.0571, 0.8705], ["O", 0.7574, 0.6003, 0.5068], ["O", 0.5917, 0.0271, 0.4008], ["O", 0.148, 0.236, 0.2199], ["O", 0.8553, 0.0238, 0.4034], ["O", 0.6952, 0.7736, 0.732], ["O", 0.761, 0.0063, 0.5224], ["O", 0.4304, 0.8036, 0.6924], ["O", 0.7551, 0.6324, 0.6148], ["O", 0.6564, 0.9692, 0.3141], ["O", 0.8075, 0.1962, 0.5927], ["O", 0.3499, 0.8675, 0.3326], ["O", 0.4698, 0.7308, 0.3684], ["La", 0.26, 0.9065, 0.502], ["O", 0.943, 0.5343, 0.7982], ["Ta", 0.464, 0.952, 0.645], ["O", 0.8745, 0.2625, 0.7414], ["O", 0.3886, 0.0277, 0.5884], ["Ta", 0.9769, 0.1594, 0.7624], ["O", 0.6906, 0.7983, 0.8631], ["O", 0.8663, 0.9815, 0.788], ["O", 0.3264, 0.8618, 0.7929], ["Ta", 0.5361, 0.5852, 0.3372], ["Ta", 0.278, 0.7027, 0.3821], ["H", 0.8828, 0.1317, 0.3049], ["H", 0.5591, 0.4488, 0.2129], ["H", 0.0936, 0.2077, 0.188], ["H", 0.2048, 0.1918, 0.2208], ["H", 0.7797, 0.8334, 0.8788], ["H", 0.2654, 0.5898, 0.839], ["H", 0.8446, 0.3343, 0.9168], ["H", 0.3171, 0.9792, 0.8806]]}, "structure_after_r2scan": {"lattice_angstrom": [[11.0, 0.0, 0.0], [-5.5, 9.526, 0.0], [0.0, 0.0, 25.78]], "sites_fractional": [["Mo", 0.1528, 0.7289, 0.0484], ["S", 0.8195, 0.3977, 0.9885], ["S", 0.8192, 0.3952, 0.1095], ["Mo", 0.3204, 0.062, 0.048], ["S", 0.9855, 0.7284, 0.9881], ["S", 0.9871, 0.7296, 0.1094], ["Mo", 0.1543, 0.2289, 0.0485], ["S", 0.8198, 0.895, 0.9879], ["S", 0.8191, 0.8952, 0.109], ["Mo", 0.3195, 0.5621, 0.0482], ["S", 0.9872, 0.229, 0.9887], ["S", 0.9859, 0.2285, 0.1085], ["Mo", 0.4864, 0.8955, 0.0482], ["S", 0.1524, 0.5623, 0.9876], ["S", 0.1533, 0.5626, 0.109], ["Mo", 0.4866, 0.3951, 0.0484], ["S", 0.1531, 0.0617, 0.9877], ["S", 0.1543, 0.062, 0.1089], ["Mo", 0.6525, 0.7285, 0.0484], ["S", 0.3201, 0.3954, 0.9877], ["S", 0.3207, 0.3961, 0.1089], ["Mo", 0.8186, 0.0613, 0.0483], ["S", 0.4862, 0.7286, 0.9876], ["S", 0.4859, 0.7288, 0.1089], ["Mo", 0.6532, 0.2289, 0.0484], ["S", 0.3193, 0.8946, 0.9877], ["S", 0.3201, 0.8956, 0.1088], ["Mo", 0.8196, 0.5627, 0.0493], ["S", 0.4871, 0.229, 0.9875], ["S", 0.4861, 0.2278, 0.1087], ["Mo", 0.9864, 0.8954, 0.0486], ["S", 0.6536, 0.5622, 0.988], ["S", 0.6519, 0.562, 0.1093], ["Mo", 0.9861, 0.3965, 0.0486], ["S", 0.6528, 0.0623, 0.9875], ["S", 0.6526, 0.0618, 0.109], ["Ta", 0.3544, 0.1618, 0.5893], ["O", 0.1568, 0.1617, 0.7544], ["Ta", 0.9149, 0.1773, 0.5315], ["O", 0.5866, 0.358, 0.2234], ["O", 0.0073, 0.3796, 0.5419], ["O", 0.2823, 0.9006, 0.6796], ["O", 0.2107, 0.5618, 0.8147], ["Ta", 0.3239, 0.6309, 0.7438], ["O", 0.9909, 0.8572, 0.6788], ["O", 0.0644, 0.2377, 0.4717], ["O", 0.973, 0.8482, 0.5714], ["O", 0.4507, 0.5458, 0.2799], ["O", 0.0259, 0.6519, 0.637], ["O", 0.5325, 0.1054, 0.2671], ["O", 0.5562, 0.184, 0.3586], ["O", 0.4473, 0.8539, 0.495], ["O", 0.6317, 0.0606, 0.676], ["O", 0.7776, 0.8594, 0.6303], ["O", 0.5243, 0.8591, 0.5937], ["O", 0.8227, 0.1953, 0.4638], ["O", 0.5711, 0.1936, 0.4821], ["O", 0.9769, 0.175, 0.3239], ["Ta", 0.583, 0.8271, 0.5234], ["O", 0.2118, 0.7661, 0.4237], ["O", 0.0513, 0.7783, 0.7681], ["Ta", 0.668, 0.395, 0.6358], ["O", 0.3024, 0.4689, 0.719], ["O", 0.7684, 0.3406, 0.6773], ["O", 0.526, 0.6365, 0.5432], ["Ta", 0.3699, 0.5081, 0.5841], ["O", 0.154, 0.2868, 0.3887], ["O", 0.2767, 0.4083, 0.5244], ["O", 0.9971, 0.2399, 0.8208], ["Ta", 0.6843, 0.2178, 0.4201], ["O", 0.7201, 0.7375, 0.3545], ["O", 0.6109, 0.9591, 0.7925], ["Ta", 0.1231, 0.6922, 0.8141], ["O", 0.4717, 0.6727, 0.7937], ["Ta", 0.6748, 0.6855, 0.6662], ["O", 0.249, 0.5814, 0.5987], ["O", 0.2838, 0.1087, 0.524], ["O", 0.4505, 0.3821, 0.4669], ["O", 0.6168, 0.4816, 0.6898], ["Ta", 0.6758, 0.862, 0.3885], ["O", 0.2771, 0.5529, 0.4402], ["O", 0.847, 0.2768, 0.375], ["O", 0.9381, 0.1001, 0.6805], ["O", 0.1742, 0.5413, 0.3393], ["O", 0.0652, 0.6612, 0.5388], ["Ta", 0.4763, 0.0327, 0.8038], ["O", 0.6197, 0.4458, 0.3259], ["Ta", 0.9547, 0.1984, 0.4028], ["O", 0.4972, 0.2226, 0.6507], ["O", 0.4176, 0.1201, 0.7596], ["O", 0.1511, 0.6322, 0.7269], ["Ta", 0.8321, 0.2056, 0.6663], ["O", 0.3977, 0.4432, 0.3816], ["O", 0.8368, 0.4541, 0.5842], ["Ta", 0.1026, 0.7712, 0.6972], ["O", 0.7186, 0.4043, 0.4292], ["Ta", 0.5351, 0.0035, 0.3263], ["Ta", 0.8949, 0.6511, 0.5605], ["O", 0.6372, 0.7882, 0.4553], ["Ta", 0.5214, 0.2708, 0.2893], ["O", 0.0104, 0.3783, 0.6497], ["Ta", 0.6603, 0.8223, 0.7976], ["O", 0.0166, 0.1176, 0.5724], ["O", 0.8579, 0.2836, 0.8901], ["Ta", 0.9828, 0.9787, 0.6263], ["O", 0.6641, 0.2136, 0.8129], ["Ta", 0.8597, 0.3075, 0.8168], ["O", 0.4988, 0.6202, 0.6431], ["Ta", 0.6076, 0.3853, 0.4905], ["La", 0.3675, 0.2817, 0.7139], ["La", 0.2146, 0.3595, 0.3018], ["O", 0.3547, 0.3458, 0.6155], ["O", 0.342, 0.2288, 0.2926], ["Ta", 0.274, 0.3875, 0.4493], ["Ta", 0.0497, 0.5056, 0.5965], ["O", 0.1936, 0.084, 0.6337], ["O", 0.134, 0.7591, 0.8767], ["O", 0.5587, 0.3384, 0.5647], ["O", 0.409, 0.0342, 0.8711], ["O", 0.7601, 0.5777, 0.5077], ["O", 0.5983, 0.005, 0.4014], ["O", 0.1335, 0.2246, 0.2164], ["O", 0.8654, 0.0052, 0.4055], ["O", 0.6909, 0.7444, 0.7347], ["O", 0.764, 0.984, 0.5257], ["O", 0.4289, 0.7796, 0.6948], ["O", 0.7538, 0.6079, 0.6158], ["O", 0.6692, 0.9507, 0.316], ["O", 0.8092, 0.1754, 0.594], ["O", 0.3604, 0.8478, 0.3319], ["O", 0.4791, 0.7123, 0.3705], ["La", 0.2598, 0.8831, 0.5028], ["O", 0.9429, 0.5015, 0.8117], ["Ta", 0.4633, 0.9276, 0.6469], ["O", 0.8712, 0.2327, 0.7437], ["O", 0.386, 0.0011, 0.5903], ["Ta", 0.9802, 0.1309, 0.7615], ["O", 0.6866, 0.7794, 0.8665], ["O", 0.8655, 0.9556, 0.7889], ["O", 0.326, 0.8362, 0.7942], ["Ta", 0.5448, 0.566, 0.3395], ["Ta", 0.2873, 0.6838, 0.382], ["H", 0.8888, 0.1167, 0.3062], ["H", 0.5911, 0.4446, 0.2135], ["H", 0.0713, 0.2156, 0.1881], ["H", 0.1759, 0.1696, 0.2065], ["H", 0.7754, 0.817, 0.884], ["H", 0.2754, 0.5737, 0.8421], ["H", 0.9267, 0.2641, 0.905], ["H", 0.3188, 0.9538, 0.8811]]}, "definitions": "The barrier for holes is the channel's valence edge less the insulator's, and that for electrons is the insulator's conduction edge less the channel's. By our own rule, the glass's valence edge passes over one filled level for every 20 anions, which in oxides usually puts it 0.2 to 0.7 eV under the highest, and with nitrogen can put it further. Its conduction edge passes over up to as many empty levels that are spread over fewer than ten atoms.", "run_times": ["r²SCAN and HSE06 on the channel in our DFT code, 2 runs (3 to 12 atoms): 8 to 30 s each on 16 vCPUs (AMD EPYC, Intel Xeon).", "melt, quench and vibrations of the glass with PET-MAD, 6 runs (102 atoms): 1,970 to 2,643 s each on 4 vCPUs (AMD EPYC).", "r²SCAN relaxation of the glass in our DFT code, 6 runs (102 atoms): 142 to 890 s each on 16 vCPUs (AMD EPYC, Intel Xeon).", "levels of the glass in our DFT code, once with HSE06 and twice with dielectric-dependent PBE0, 6 runs (102 atoms): 246 to 553 s each on 16 vCPUs (AMD EPYC).", "melt and quench of the film with PET-MAD, 16 runs (114 atoms): 677 to 2,527 s each on 4 vCPUs (AMD EPYC, Intel Xeon).", "relaxation of the sheet on the film with PET-MAD and D3, 16 runs (150 atoms): 354 to 750 s each on 4 vCPUs (AMD EPYC).", "r²SCAN+rVV10 relaxation of the stack in our DFT code, 16 runs (150 atoms): 63 to 152 s each on 16 vCPUs (AMD EPYC, Intel Xeon)."]}